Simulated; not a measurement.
{"layers_of": "acac", "formula": "C5H7O2", "series": "Only the coverage changes.", "abbreviations": {"acac": "acetylacetonate, C5H7O2"}, "face": "η₂-CuAl(001)", "about": "Part of a network of reactions for the thermal atomic layer deposition of CuAl on itself. The slab was cut from the crystal at rev-vdW-DF2's lattice (a = 12.064, b = 4.085, c = 6.914 Å), and is 11.3 Å thick, with its lowest 70% of atoms held and Al and Cu outermost. That cell is monoclinic, with β = 124.9°. In rev-vdW-DF2 it had the lowest surface energy of 43 endings of 6 low-index faces that aren't polar, each in its smallest cell, at chemical potentials midway between those of the film's equilibria with its two neighbouring solids. In rev-vdW-DF2's tests of this slab with Cl, CO and an adatom, a finer k-mesh than the energies' moved an energy of adsorption by up to 0.02 eV (1.6%), a wider cell (where the site was the same) by 0.01 eV (1.1%), and more held layers by 0.05 eV (3.6%), where the percentages are of those energies' mean size. The film is taken to be this form of the crystal, though it may grow in another, or be amorphous.", "method": "Plane-wave PAW DFT in our DFT code. rev-vdW-DF2 made the structures and vibrations, from starts that learned potentials proposed, and r²SCAN+rVV10, optB88-vdW and RPBE are single points on those structures. optB88-vdW is close kin to rev-vdW-DF2, so their agreement shows little. RPBE has no dispersion, so it binds large fragments too weakly, to the slab and to each other. A star marks what is adsorbed. Energies are electronic, with no zero-point energy unless they say so. PET-MAD ran with D3 dispersion. The slab is Al72Cu66, with its lowest 96 atoms held, in a cell of 1.48 nm² by 32.5 Å, with a dipole correction. Its k-mesh is 2×2 shifted for structures and 3×3 shifted for energies, which are extrapolated from a Gaussian smearing of 0.2 eV. Each energy had a search for lower electronic states. rev-vdW-DF2's also tested for a magnet, and the other methods have spin only where it found one. Each layer is the lowest that was found with every copy whole and touching the slab, and with no atom of the slab over about 1.8 Å from its site. It has to repeat with the cell, so an order that doesn't fit is missed. Copies may not come within bonding distance, of about 1.25 single bonds, except by metal, Si or B atoms, or as bare P. Nothing here tests a layer against breaking up, or against a compound of the film. The cell holds only a few copies, and some counts can't pack evenly in it. So where the binding jumps, and by how much, depends on the cell as well as on the ligand. ", "known_errors": ["Against 9 binding energies of H, O and small molecules on Ru, Rh and Ir, derived from measurements, the mean absolute error was 0.33 eV (29% of the mean size) in rev-vdW-DF2, 0.49 (43%) in r²SCAN+rVV10, 0.33 (29%) in optB88-vdW and 0.29 (25%) in RPBE. In rev-vdW-DF2, all of them were too strong. RPBE's error is mostly that of NH₃ and two alkanes, which it binds too weakly or not at all. In rev-vdW-DF2, 7 differences between them of over 0.2 eV (0.61 on average) were 25% off, and 100% had the right sign. So rev-vdW-DF2 missed our pass mark (0.2 eV and 25%, with differences under 50% off and 85% right in sign). Trends between faces are barely tested. No measured case had a halogen, a precursor or a large ligand, or was on Mo or a compound.", "Against the 7 densest layers seen in vacuum on Ru and Rh, the mean absolute error was 0.10 of a layer (17% of the mean size) in rev-vdW-DF2, 0.14 (23%) in r²SCAN+rVV10, 0.10 (17%) in optB88-vdW and 0.08 (14%) in RPBE. Ours end where one more molecule binds by under 30 kT, partly at assumed temperatures, and Cl's and Br's were 56% and 31% too dense in rev-vdW-DF2, though slow sticking may limit the measured ones. Against 2 measured falls of binding with coverage on Ru, the mean absolute error was 0.18 eV (41% of the mean size) in rev-vdW-DF2, 0.15 (34%) in r²SCAN+rVV10, 0.18 (40%) in optB88-vdW and 0.07 (16%) in RPBE. So rev-vdW-DF2 met our pass mark (20% in the layers, and 0.2 eV and 50% in the falls). No measured case was of a large ligand, or on Mo or a compound.", "For 42 random fragments and faces, a search twice as long from another seed differed by 0.010 eV a copy on average over 216 counts (4% of their mean change with coverage), and 0.24 at worst, where no atom of the slab had moved by over 0.8 Å. Where one had, it was 0.037 eV a copy on average over 69 counts (11% of their mean change with coverage), and 0.23 at worst.", "In 54 random cases with no spin in the narrower cells, VASP's r²SCAN+rVV10 gave the changes in a copy's mean energy with coverage within 0.011 eV of this program's on average (2.4% of their mean size), and 0.05 eV at worst."], "search": "At each count the learned potential PET-MAD began 48 to 96 relaxations, of ordered and random arrangements and of changes to the lowest. Another learned potential also ranked the lowest, with short anneals. DFT relaxed up to 5 of each count, and a lower one may exist.", "reaction": "5 CH4(g) + 2 H2O(g) → acac* + 8.5 H2(g)", "how_to_read": "A further copy's energy is the mean for those added since the row before. Structures have z from the clean slab's highest atom, and leave out H. Distances between copies leave out H.", "clean_face_in_rev-vdW-DF2": {"sides_Å": [[12.74, 0.0], [-3.93, 11.61]], "repeats_of_its_smallest_cell": 6, "work_function_eV": 4.1, "highest_atoms_Å": "Cu 5.43 1.84 -1.24; Cu 4.12 5.71 -1.24; Cu 11.80 1.84 -1.24; Cu 2.81 9.58 -1.24; Cu 10.49 5.71 -1.24; Cu 9.18 9.58 -1.24; Cu 1.22 0.41 -1.15; Cu -0.09 4.28 -1.15; Cu 7.58 0.41 -1.15; Cu -1.40 8.15 -1.15; Cu 6.27 4.28 -1.15; Cu 4.96 8.15 -1.15; Al 1.36 11.24 -0.17; Al 3.98 3.50 -0.17; Al 7.73 11.24 -0.17; Al 2.67 7.37 -0.17; Al 10.35 3.51 -0.17; Al 9.05 7.38 -0.16; Cu 3.32 1.12 -0.03; Cu 2.01 4.99 -0.03; Cu 9.69 1.12 -0.03; Cu 0.70 8.86 -0.03; Cu 8.38 5.00 -0.03; Cu 7.07 8.86 -0.03; Al -1.30 10.34 0.00; Al 1.32 2.60 0.00; Al 5.07 10.34 0.00; Al 0.01 6.47 0.00; Al 7.69 2.60 0.00; Al 6.38 6.47 0.00"}, "layers": [{"copies": 1, "per_nm²": 0.7, "each_further_copy_eV": {"rev-vdW-DF2": 2.95, "r²SCAN+rVV10": 3.45, "optB88-vdW": 2.62, "RPBE": 4.69, "range": "2.07 eV, 60% of their mean size (0.83 eV without RPBE)", "signs": "agree"}, "in_rev-vdW-DF2": {"copies_by_their_bonds": {"O to 1 Al (×2)": 1}, "bonds_to_the_slab_Å": {"O–Al": "1.80 to 1.81"}, "mean_bader_charge_e": -1.04, "work_function_eV": 3.45, "largest_move_of_a_slab_atom_Å": 0.34, "structure_Å": "C 8.44 2.95 3.90; C 7.62 1.99 3.10; O 7.16 2.45 1.98; C 7.41 0.68 3.55; C 6.63 -0.28 2.90; C 6.52 -1.68 3.43; O 5.94 -0.01 1.85"}}, {"copies": 2, "per_nm²": 1.4, "each_further_copy_eV": {"rev-vdW-DF2": 2.95, "r²SCAN+rVV10": 3.5, "optB88-vdW": 2.57, "RPBE": 4.92, "range": "2.35 eV, 67% of their mean size (0.93 eV without RPBE)", "signs": "agree"}, "mean_of_all_copies_eV": {"rev-vdW-DF2": 2.95, "r²SCAN+rVV10": 3.48, "optB88-vdW": 2.6, "RPBE": 4.8}, "in_rev-vdW-DF2": {"copies_by_their_bonds": {"O to 1 Al (×2)": 2}, "bonds_to_the_slab_Å": {"O–Al": "1.79 to 1.82"}, "to_the_nearest_other_copy_Å": "3.03", "mean_bader_charge_e": -1.07, "work_function_eV": 3.06, "largest_move_of_a_slab_atom_Å": 0.35, "structure_Å": "C 1.77 3.08 4.01; C 0.96 2.11 3.20; O 0.74 2.45 1.97; C 0.49 0.92 3.76; C -0.22 -0.08 3.07; C -0.71 -1.32 3.76; O -0.49 0.03 1.82; C -0.19 10.43 3.74; C -1.16 9.54 3.01; O -1.73 10.06 1.98; C -1.36 8.22 3.43; C -2.24 7.30 2.83; C -2.31 5.88 3.31; O -3.05 7.64 1.88"}}, {"copies": 3, "per_nm²": 2.0, "each_further_copy_eV": {"rev-vdW-DF2": 3.03, "r²SCAN+rVV10": 3.61, "optB88-vdW": 2.62, "RPBE": 4.99, "range": "2.37 eV, 67% of their mean size (0.99 eV without RPBE)", "signs": "agree"}, "mean_of_all_copies_eV": {"rev-vdW-DF2": 2.97, "r²SCAN+rVV10": 3.52, "optB88-vdW": 2.61, "RPBE": 4.87}, "in_rev-vdW-DF2": {"copies_by_their_bonds": {"O to 1 Al (×2)": 3}, "bonds_to_the_slab_Å": {"O–Al": "1.80 to 1.82"}, "to_the_nearest_other_copy_Å": "3.05 to 3.73", "mean_bader_charge_e": -1.1, "work_function_eV": 2.83, "largest_move_of_a_slab_atom_Å": 0.37, "structure_Å": "C 12.72 3.92 3.36; C 12.71 2.51 2.85; O 13.44 2.25 1.83; C 11.96 1.51 3.50; C 11.81 0.19 3.06; C 11.08 -0.81 3.91; O 12.24 -0.26 1.93; C 6.77 -1.76 3.25; C 6.76 -0.33 2.81; O 5.98 -0.01 1.84; C 7.56 0.63 3.47; C 7.72 1.97 3.07; C 8.53 2.92 3.90; O 7.24 2.45 1.98; C 6.48 7.04 4.18; C 5.84 6.04 3.26; O 5.84 6.37 2.02; C 5.31 4.85 3.78; C 4.71 3.83 3.01; C 4.16 2.59 3.64; O 4.60 3.95 1.75"}}, {"copies": 4, "per_nm²": 2.7, "each_further_copy_eV": {"rev-vdW-DF2": 3.07, "r²SCAN+rVV10": 3.68, "optB88-vdW": 2.61, "RPBE": 5.3, "range": "2.69 eV, 73% of their mean size (1.07 eV without RPBE)", "signs": "agree"}, "mean_of_all_copies_eV": {"rev-vdW-DF2": 3.0, "r²SCAN+rVV10": 3.56, "optB88-vdW": 2.61, "RPBE": 4.98}, "in_rev-vdW-DF2": {"copies_by_their_bonds": {"O to 1 Al (×2)": 4}, "bonds_to_the_slab_Å": {"O–Al": "1.80 to 1.82"}, "to_the_nearest_other_copy_Å": "3.01 to 3.04", "mean_bader_charge_e": -1.12, "work_function_eV": 2.65, "largest_move_of_a_slab_atom_Å": 0.41, "structure_Å": "C 8.32 7.04 3.86; C 9.11 8.02 3.05; O 9.56 7.57 1.92; C 9.32 9.33 3.51; C 10.13 10.29 2.89; C 10.21 11.69 3.42; O 10.86 10.01 1.87; C 7.29 3.49 4.18; C 6.96 2.35 3.25; O 7.10 2.62 2.00; C 6.51 1.13 3.76; C 6.02 0.06 3.00; C 5.50 -1.20 3.63; O 5.97 0.14 1.72; C -1.90 2.54 4.12; C -1.60 3.71 3.21; O -1.77 3.48 1.96; C -1.14 4.92 3.75; C -0.67 6.01 3.01; C -0.13 7.25 3.67; O -0.63 5.96 1.73; C 4.02 5.96 3.26; C 4.06 7.39 2.82; O 3.31 7.72 1.82; C 4.84 8.34 3.49; C 5.05 9.67 3.09; C 5.83 10.61 3.95; O 4.62 10.16 1.98"}}, {"copies": 5, "per_nm²": 3.4, "each_further_copy_eV": {"rev-vdW-DF2": 3.99, "r²SCAN+rVV10": 4.65, "optB88-vdW": 3.51, "RPBE": 6.83, "range": "3.32 eV, 70% of their mean size (1.14 eV without RPBE)", "signs": "agree"}, "mean_of_all_copies_eV": {"rev-vdW-DF2": 3.2, "r²SCAN+rVV10": 3.78, "optB88-vdW": 2.79, "RPBE": 5.35}, "in_rev-vdW-DF2": {"copies_by_their_bonds": {"O to 1 Al (×2)": 5}, "bonds_to_the_slab_Å": {"O–Al": "1.79 to 1.86"}, "to_the_nearest_other_copy_Å": "2.95 to 3.08", "mean_bader_charge_e": -1.15, "work_function_eV": 2.55, "largest_move_of_a_slab_atom_Å": 0.42, "structure_Å": "C -1.33 -0.42 3.58; C -0.35 0.50 2.94; O -0.17 0.38 1.67; C 0.27 1.51 3.70; C 1.02 2.58 3.20; C 1.66 3.58 4.12; O 1.23 2.80 1.95; C -4.42 7.42 3.58; C -3.30 8.22 2.99; O -2.99 7.99 1.76; C -2.64 9.20 3.74; C -1.72 10.14 3.27; C -0.94 10.99 4.23; O -1.46 10.34 2.02; C 6.13 5.00 4.23; C 5.42 5.86 3.21; O 5.90 5.85 2.02; C 4.31 6.60 3.65; C 3.45 7.33 2.82; C 2.26 8.08 3.33; O 3.63 7.32 1.55; C 1.68 13.28 2.93; C 2.47 12.04 2.68; O 2.17 11.31 1.66; C 3.47 11.61 3.56; C 4.33 10.52 3.33; C 4.92 9.83 4.54; O 4.63 10.02 2.17; C -3.28 2.98 3.37; C -2.25 3.95 2.90; O -1.75 3.78 1.72; C -1.84 5.02 3.70; C -0.95 6.05 3.37; C -0.49 6.92 4.52; O -0.45 6.29 2.20"}}, {"copies": 6, "per_nm²": 4.1, "each_further_copy_eV": {"rev-vdW-DF2": 5.63, "r²SCAN+rVV10": 6.11, "optB88-vdW": 5.19, "RPBE": 9.73, "range": "4.54 eV, 68% of their mean size (0.92 eV without RPBE)", "signs": "agree"}, "mean_of_all_copies_eV": {"rev-vdW-DF2": 3.6, "r²SCAN+rVV10": 4.17, "optB88-vdW": 3.19, "RPBE": 6.08}, "in_rev-vdW-DF2": {"copies_by_their_bonds": {"O to 1 Al (×2)": 6}, "bonds_to_the_slab_Å": {"O–Al": "1.81 to 1.91"}, "to_the_nearest_other_copy_Å": "2.86 to 2.90", "mean_bader_charge_e": -1.16, "work_function_eV": 2.49, "largest_move_of_a_slab_atom_Å": 0.53, "structure_Å": "C 7.59 3.07 4.35; C 7.11 2.88 2.94; O 7.94 2.35 2.08; C 5.88 3.28 2.44; C 4.76 3.97 2.88; C 4.44 4.31 4.31; O 3.89 4.27 1.95; C 2.16 2.47 3.39; C 1.12 1.57 2.84; O 0.64 1.82 1.66; C 0.79 0.44 3.58; C -0.02 -0.62 3.18; C -0.30 -1.68 4.22; O -0.58 -0.74 2.02; C -0.42 10.23 3.27; C -1.43 9.30 2.74; O -1.95 9.55 1.58; C -1.73 8.15 3.47; C -2.62 7.15 3.10; C -2.96 6.11 4.12; O -3.24 7.10 1.97; C 0.99 5.93 3.38; C -0.17 5.18 2.83; O -0.67 5.59 1.71; C -0.65 4.08 3.53; C -1.61 3.17 3.05; C -2.11 2.08 3.95; O -2.07 3.20 1.86; C 6.85 6.48 3.36; C 5.51 6.82 2.82; O 5.33 6.72 1.54; C 4.53 7.33 3.67; C 3.30 7.87 3.32; C 2.47 8.38 4.48; O 2.81 7.95 2.12; C 9.56 -1.35 3.46; C 8.25 -0.98 2.87; O 8.07 -1.14 1.60; C 7.29 -0.37 3.67; C 6.08 0.19 3.26; C 5.23 0.76 4.38; O 5.64 0.23 2.05"}}, {"copies": 7, "per_nm²": 4.7, "each_further_copy_eV": {"rev-vdW-DF2": 7.27, "r²SCAN+rVV10": 7.88, "optB88-vdW": 7.01, "RPBE": 9.79, "range": "2.78 eV, 35% of their mean size (0.87 eV without RPBE)", "signs": "agree"}, "mean_of_all_copies_eV": {"rev-vdW-DF2": 4.13, "r²SCAN+rVV10": 4.7, "optB88-vdW": 3.73, "RPBE": 6.61}, "in_rev-vdW-DF2": {"copies_by_their_bonds": {"O to 1 Al (×2)": 3, "O to 1 Al": 2, "C to 1 Al; C to 1 Cu; O to 1 Al; O to 2 Al and 1 Cu": 1, "O to 1 Al; O to 2 Al": 1}, "bonds_to_the_slab_Å": {"C–Al": "1.95", "C–Cu": "2.17", "O–Al": "1.80 to 2.18", "O–Cu": "2.12"}, "to_the_nearest_other_copy_Å": "2.77 to 2.89", "mean_bader_charge_e": -1.17, "work_function_eV": 2.98, "largest_move_of_a_slab_atom_Å": 0.74, "structure_Å": "C -2.50 3.40 3.77; C -1.71 4.45 3.08; O -1.54 4.34 1.81; C -1.14 5.51 3.79; C -0.42 6.57 3.24; C 0.29 7.51 4.17; O -0.24 6.76 1.98; C 3.52 1.63 2.83; C 3.99 2.98 3.21; O 4.38 3.79 2.26; C 3.90 3.24 4.59; C 3.69 4.41 5.38; C 3.73 4.22 6.89; O 3.41 5.55 4.95; C 5.05 11.63 4.15; C 5.13 11.48 2.67; O 4.38 10.58 2.10; C 6.18 12.08 1.90; C 7.08 10.89 1.53; C 7.35 9.85 2.59; O 6.41 10.15 0.38; C 6.20 6.78 4.43; C 5.86 6.53 3.00; O 6.70 5.89 2.25; C 4.69 6.96 2.40; C 3.66 7.77 2.83; C 3.60 8.40 4.19; O 2.70 8.00 1.98; C 5.35 -0.88 3.05; C 6.01 0.39 2.70; O 6.17 0.64 1.41; C 6.38 1.32 3.66; C 6.94 2.57 3.38; C 7.17 3.53 4.51; O 7.27 2.96 2.20; C -3.34 7.51 4.35; C -2.98 7.66 2.91; O -3.34 6.75 2.07; C -2.33 8.76 2.38; C -2.04 10.03 2.83; C -2.10 10.51 4.25; O -1.66 10.89 1.92; C 0.14 1.38 6.55; C -0.02 1.52 5.04; O -0.70 0.67 4.44; C 0.62 2.65 4.44; C 0.79 3.00 3.10; C 1.42 4.32 2.81; O 0.48 2.27 2.05"}}], "denser_layers": "The search stopped once further copies bound over 3.5 eV more weakly than a lone one on PET-MAD. ", "whether_the_methods_agree_on_further_copies": {"margin_eV": 0.05, "on_each_member's_sign": {"agree": 7, "disagree": 0}, "on_each_pair's_order": {"agree": 15, "disagree": 0, "too_close_to_tell": 6}}, "run_times": ["a search for a fragment's layers with the learned potential PET-MAD (250 atoms): 10,928 s on 16 vCPUs (Intel Xeon).", "anneals by molecular dynamics, and relaxations with a learned potential, and not DFT, 7 runs (152 to 236 atoms): 44 to 205 s each on one shared H100.", "relaxations with a learned potential, and not DFT, 7 runs (152 to 236 atoms): 2 to 4 s each on one shared H100.", "rev-vdW-DF2 relaxation of a slab in our DFT code, 31 runs (138 to 236 atoms): 83 to 1,804 s each on 16 vCPUs (AMD EPYC, Intel Xeon).", "a run of our DFT code that needed more memory, 4 runs (152 to 194 atoms): 260 to 1,067 s each on 16 vCPUs (AMD EPYC).", "rev-vdW-DF2 single point on a slab in our DFT code, with a search for lower electronic states, 7 runs (152 to 236 atoms): 327 to 859 s each on 32 vCPUs (AMD EPYC, Intel Xeon).", "r²SCAN+rVV10 single point on a slab in our DFT code, with a search for lower electronic states, 5 runs (138 to 194 atoms): 339 to 856 s each on 16 vCPUs (AMD EPYC, Intel Xeon).", "optB88-vdW single point on a slab in our DFT code, with a search for lower electronic states, 5 runs (138 to 194 atoms): 152 to 279 s each on 16 vCPUs (AMD EPYC, Intel Xeon).", "RPBE single point on a slab in our DFT code, with a search for lower electronic states, 5 runs (138 to 194 atoms): 85 to 232 s each on 16 vCPUs (AMD EPYC, Intel Xeon).", "rev-vdW-DF2 single point on a slab in our DFT code, with a search for lower electronic states, 2 runs (138 atoms): 90 to 784 s each on 16 vCPUs (AMD EPYC).", "r²SCAN+rVV10 single point on a slab in our DFT code, with a search for lower electronic states, 3 runs (208 to 236 atoms): 247 to 388 s each on 32 vCPUs (AMD EPYC).", "optB88-vdW single point on a slab in our DFT code, with a search for lower electronic states, 3 runs (208 to 236 atoms): 62 to 87 s each on 32 vCPUs (AMD EPYC).", "RPBE single point on a slab in our DFT code, with a search for lower electronic states, 3 runs (208 to 236 atoms): 55 to 130 s each on 32 vCPUs (AMD EPYC)."]}